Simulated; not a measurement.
{"formula": "Tl2Cd2TeO6", "space_group": "C2/m", "property": "elastic stiffness", "method": {"name": "r²SCAN, from the stresses under strains of about 1% with the atoms relaxed, at 0 K", "program": "dft", "known_error": "In our tests of r²SCAN on semiconductors and insulators without moments, the bulk modulus was typically 6% from the measured one (167 crystals), and the shear modulus 4%, mostly too high (57)."}, "notes": ["The constants are the independent ones, in Voigt's notation, with x along a and y in the plane of a and b.", "The first three moduli are a polycrystal's, as Hill's means of Reuss's and Voigt's bounds, and they give the sound speeds and the Debye temperature. The hydrostatic bulk modulus is a single crystal's, in the limit of zero pressure. The minimum conductivity is Cahill's estimate of what vibrations alone would carry in the same solid fully disordered, at high temperature, and isn't the crystal's.", "An elastically stable crystal can still have unstable vibrations.", "The values leave out spin–orbit coupling.", "The remaining notes are on the crystal's structure and ground state.", "The gap of an oxide of Zn, Cd, In or tetravalent Sn in r²SCAN is often half the real one."], "structure": {"cell": {"a": 5.765, "b": 9.859, "c": 6.69, "beta": 106.25}, "sites": [["Tl", "4g", 0, 0.173, 0], ["Cd", "4h", 0, 0.336, 0.5], ["Te", "2c", 0, 0, 0.5], ["O", "4i", 0.2181, 0, 0.3207], ["O", "8j", 0.1994, 0.1422, 0.6652]], "relaxed_in": "r²SCAN", "starting_structure": "a calculated one, made by putting other elements into a structure from the Materials Project or the Crystallography Open Database and relaxing it with the learned potential PET-OMat"}, "values": {"bulk_modulus_GPa": 75.7, "shear_modulus_GPa": 25.5, "young_modulus_GPa": 68.7, "poisson_ratio": 0.35, "elastically_stable": true, "elastic_constants_GPa": {"C11": 161, "C12": 80.3, "C13": 35.8, "C22": 149, "C23": 36.3, "C33": 105, "C44": 13.5, "C55": 14.3, "C66": 30.2, "C15": -6.0, "C25": -2.3, "C35": -6.7, "C46": -1.3}, "density_g_per_cm3": 7.8, "hydrostatic_bulk_modulus_GPa": 71.4, "bulk_modulus_bounds_GPa": [71.4, 80.0], "shear_modulus_bounds_GPa": [21.8, 29.1], "universal_anisotropy_index": 1.8, "bulk_over_shear_modulus": 2.97, "young_moduli_along_x_y_z_GPa": [114, 105, 92.1], "linear_compressibilities_along_x_y_z_per_TPa": [3.06, 3.29, 7.67], "longitudinal_sound_speed_km_per_s": 3.75, "transverse_sound_speed_km_per_s": 1.81, "mean_sound_speed_km_per_s": 2.03, "debye_temperature_K": 237, "minimum_lattice_thermal_conductivity_W_per_m_K": 0.63}, "ground_state": {"method": "r²SCAN", "program": "dft", "energy_above_hull_meV_per_atom": 38, "magnetic_order": "none"}, "run_times": {"this_property": ["r²SCAN relaxation in a fixed cell for the elastic constants, 9 runs (11 atoms, 100 k-points): from 4 s (1 step) to 28 s (6 steps) on 16 vCPUs, summing to 2.1 min."]}}